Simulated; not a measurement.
{"formula": "Cu3(SeO3)2F2", "space_group": "C2/m", "property": "one free layer's structure and bands, and the energy to peel it off the crystal", "method": {"name": "r²SCAN+rVV10, with HSE06 for the gap that is marked so", "program": "dft", "known_error": "Layers with moments or a Hubbard U are all but untested against measurement, and in our tests of r²SCAN+rVV10 on others its exfoliation energies lay within the wide scatter of measurements for three crystals and 35% under the one measurement for a fourth, the gaps of 11 monolayers were on average a fifth narrower than tunnelling spectra give on a substrate (which itself narrows them), and the ionisation energies of three dichalcogenides were within 0.15 eV of the usual values on a substrate, so that with the narrow gaps their affinities came out 0.4 to 0.6 eV too large, while wide-gap BN's ionisation energy was 1.5 eV too small. Those tests were all without HSE06."}, "notes": ["The gap is called direct or indirect in the zone of the layer's magnetic cell.", "X lies along the layer's a, and Y along its b.", "The layer's values leave out spin–orbit coupling.", "The free layer keeps the order of spins that it has within the crystal, and no other was tried.", "The layer was relaxed with about 14 Å of vacuum between its images, keeping its symmetry, and wasn't tested for distortions or unstable vibrations. Its cell is converged to about 0.3% by its stress, with any steps made between relaxations in fixed cells.", "The space group and the ground state are the bulk crystal's, as are the sizes of the errors in the later notes, though their warnings about the method hold for the layer too.", "The remaining notes are on the crystal's structure and ground state.", "r²SCAN binds monovalent Cu in oxides too weakly against divalent Cu and the metal, by about 0.1 eV for each Cu atom in our test against measurement. So it makes Cu₂O unstable against CuO and Cu, though the real one is stable.", "Without a U, the gap in r²SCAN+rVV10 of a compound with moments on an open d shell can be several times too narrow.", "r²SCAN+rVV10 can choose the wrong magnetic order, or give one to a crystal that really has none."], "caution": "Some of these results are doubtful; see the notes after them.", "values": {"exfoliation_energy_meV_per_Å2": 23.3, "exfoliation_energy_meV_per_atom": 48, "exfoliation_energy_without_relaxing_the_layer_meV_per_Å2": 35.8, "layer_band_gap_eV": 1.25, "layer_gap_is_direct": null, "layer_least_direct_gap_eV": 1.28, "layer_least_direct_gap_at": "Γ", "layer_band_gap_hse06_eV": 3.88, "layer_ionisation_energy_eV": 5.53, "layer_electron_affinity_eV": 4.28, "layer_magnetic_order": "antiferromagnetic", "layer_thickness_between_outermost_nuclei_Å": 3.89, "layer_strain_when_freed_percent": {"least": -0.7, "greatest": 0.7}, "layer_spacing_in_the_crystal_Å": 6.31, "shortest_contact_between_layers_Å": 2.6}, "structure": {"free_layer": {"layer_group_in_its_standard_setting": "c2/m11", "cell": {"a": 6.214, "b": 8.602, "gamma": 90.0}, "columns": ["element", "x", "y", "height_Å", "moment_within_its_sphere_μB"], "atoms": [["Cu", 0.0, 0.6244, -1.298, 0.68], ["Cu", 0.5, 0.1244, -1.298, -0.68], ["Cu", 0.0, 0.0, 0.0, 0.64], ["Cu", 0.5, 0.5, 0.0, -0.64], ["Cu", 0.0, 0.3756, 1.298, 0.68], ["Cu", 0.5, 0.8756, 1.298, -0.68], ["Se", 0.0, 0.238, -1.943, 0.0], ["Se", 0.5, 0.738, -1.943, 0.0], ["Se", 0.0, 0.762, 1.943, 0.0], ["Se", 0.5, 0.262, 1.943, 0.0], ["O", 0.1912, 0.1227, -1.157, -0.01], ["O", 0.3088, 0.6227, -1.157, 0.01], ["O", 0.6912, 0.6227, -1.157, 0.01], ["O", 0.8088, 0.1227, -1.157, -0.01], ["O", 0.0, 0.3981, -0.998, 0.04], ["O", 0.5, 0.8981, -0.998, -0.04], ["O", 0.0, 0.6019, 0.998, 0.04], ["O", 0.5, 0.1019, 0.998, -0.04], ["O", 0.1912, 0.8773, 1.157, -0.01], ["O", 0.3088, 0.3773, 1.157, 0.01], ["O", 0.6912, 0.3773, 1.157, 0.01], ["O", 0.8088, 0.8773, 1.157, -0.01], ["F", 0.0, 0.8269, -1.886, 0.08], ["F", 0.5, 0.3269, -1.886, -0.08], ["F", 0.0, 0.1731, 1.886, 0.08], ["F", 0.5, 0.6731, 1.886, -0.08]], "relaxed_in": "r²SCAN+rVV10"}, "bulk_crystal": {"cell": {"a": 8.665, "b": 6.171, "c": 6.677, "beta": 109.04}, "sites": [["Cu", "2a", 0, 0, 0], ["Cu", "4i", 0.4583, 0, 0.2387], ["Se", "4i", 0.1587, 0, 0.6939], ["O", "4i", 0.3513, 0, 0.8562], ["O", "8j", 0.0674, 0.1916, 0.8134], ["F", "4i", 0.3151, 0, 0.393]], "relaxed_in": "r²SCAN+rVV10", "starting_structure": "a calculated one, made by putting other elements into a structure from the Materials Project or the Crystallography Open Database and relaxing it with the learned potential PET-OMat"}}, "ground_state": {"method": "r²SCAN+rVV10", "program": "dft", "energy_above_hull_meV_per_atom": 61, "magnetic_order": "antiferromagnetic"}, "notes_on_the_results": {"notes": ["The layer changes its shape when it's freed, with atoms moving by up to 0.7 Å.", "The layer's gap comes out indirect, with its valence top at X and its conduction bottom at Γ, but by under 0.1 eV, too little for the method to settle.", "In HSE06, by the DFT code, at the same positions and without spin–orbit coupling, the layer's gap is 3.88 eV. The crystal's gap in HSE06 is 3.73 eV.", "The cell given is the layer's magnetic one, with 2 times the area of its chemical cell.", "The shortest contact between the crystal's layers is Cu–F, which may be partly a chemical bond, unlike those in the van der Waals crystals of our tests."]}, "run_times": {"this_property": ["r²SCAN+rVV10 single point, 16 runs (26 atoms, spin-polarised): from 12 s to 23 s (both of those: 60 k-points) on 16 vCPUs (AMD EPYC), summing to 4.5 min.", "r²SCAN+rVV10 relaxation in a fixed cell, 4 runs (26 atoms, 12 k-points, spin-polarised, cell with vacuum): from 24 s (5 steps) to 40 s (6 steps) on 16 vCPUs (AMD EPYC), summing to 2.2 min.", "r²SCAN+rVV10 single point with band energies, 2 runs (26 atoms, 12 k-points, spin-polarised, cell with vacuum): 48 s (bands at 34 k-points) and 55 s (bands at 45 k-points) on 16 vCPUs (AMD EPYC).", "HSE06 single point with band energies (26 atoms, 9 k-points, bands at 2 k-points, spin-polarised, cell with vacuum): 78 s on 32 vCPUs (AMD EPYC).", "HSE06 single point with band energies (26 atoms, 30 k-points, bands at 2 k-points, spin-polarised): 83 s on 16 vCPUs (AMD EPYC).", "Together these used 3.3 vCPU-hours."]}}